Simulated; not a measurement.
{"formula": "CaC2O4·3H2O", "space_group": "P-1", "property": "lattice thermal conductivity", "of": {"temperature_K": 300}, "method": {"name": "the phonons' Boltzmann equation with three-phonon, four-phonon and isotope scattering, and wave-like tunnelling between branches, on forces from r²SCAN+rVV10", "program": "The DFT code, phono3py 4.13 and FourPhonon 1.3, with our own scripts for the force constants", "known_error": "In our tests near 300 K, some in PBEsol, crystals that were too anharmonic for this method or had imaginary modes came out at 0.3 to 4 times the measured value."}, "notes": ["An element's sites are numbered in the order in which the structure lists them.", "Wavevectors q are in the reciprocal axes of the conventional cell.", "The remaining notes are on the crystal's structure and ground state.", "The gap in r²SCAN+rVV10 is typically 20 to 30% too narrow, by our tests."], "caution": "Some of these results are doubtful; see the notes after them.", "values": {"conductivity_W_per_m_K": null}, "structure": {"cell": {"a": 6.073, "b": 6.986, "c": 8.359, "alpha": 76.38, "beta": 69.31, "gamma": 69.67}, "sites": [["Ca", "2i", 0.0933, 0.2697, 0.1911], ["H", "2i", 0.1575, 0.2114, 0.836], ["H", "2i", 0.2139, 0.0013, 0.5769], ["H", "2i", 0.2671, 0.9793, 0.9137], ["H", "2i", 0.2918, 0.8481, 0.3722], ["H", "2i", 0.3766, 0.8107, 0.6694], ["H", "2i", 0.4629, 0.8664, 0.1847], ["C", "2i", 0.062, 0.398, 0.5489], ["C", "2i", 0.4193, 0.5759, 0.9446], ["O", "2i", 0.0721, 0.409, 0.6935], ["O", "2i", 0.1416, 0.2403, 0.475], ["O", "2i", 0.2207, 0.1225, 0.9312], ["O", "2i", 0.2311, 0.537, 0.9496], ["O", "2i", 0.2483, 0.8508, 0.6129], ["O", "2i", 0.2897, 0.8969, 0.2534], ["O", "2i", 0.4925, 0.7278, 0.8575]], "relaxed_in": "r²SCAN+rVV10", "starting_structure": "a measured one from the Crystallography Open Database"}, "ground_state": {"method": "r²SCAN+rVV10", "program": "dft", "energy_above_hull_meV_per_atom": 28, "magnetic_order": "none"}, "notes_on_the_results": {"notes": ["The conductivity isn't settled, since the calculation gives its phonons a mean width of 22.3% of their frequencies, counting none as over 100%, which is too wide for the method, whose limit is 8%. That width may be the method's error, since the crystal has stiff bonds, with phonons up to 3628 cm⁻¹, and where such bonds swing, as in a molecular ion, this method can overstate four-phonon scattering. Without four-phonon scattering, whose calculated rates are unsure once they are so high, the mean width would be 4.9%. The fitted force constants give no imaginary phonon.", "Much of the heat would pass by tunnelling between modes, which this method overestimates in a crystal of weakly bound layers, chains or molecules. The solution itself came to 1.45 W/(m K), as a mean over directions. That and the figures below may be far off, and count as no values. In our tests, crystals that were too anharmonic mostly came out at 0.4 to 0.9 times their measured conductivities, but CuI at 4 times. The force constants were fitted to the forces in 142 randomly displaced supercells, with Born charges found by perturbation theory with r²SCAN.", "By direction, the solution came to 1.16 W/(m K) along a, 1.34 along b and 1.79 along c, and its principal values are 1.09, 1.36 and 1.91. The lowest lies 17° from a. The lowest isn't settled, since much of it is tunnelling between modes, which this method overestimates across weakly bound layers or chains.", "The heat capacity is 2.24 MJ/(m³ K). In displacements as large as classical thermal motion's, the cubic forces are 16% of the harmonic ones. The strongest bonds set that figure, which says little of a loosely held atom. Over all the modes, most of which carry little heat, the phonons' widths are on average 22.3% of their frequencies, and would be 4.9% without four-phonon scattering. Four-phonon collisions make 48% of the scattering of those that carry the heat.", "Half of the heat is carried by phonons below 47 cm⁻¹, and nine tenths below 143, in a spectrum that reaches 3628 and whose widest gap runs from 1733 to 3182. Half is carried by free paths of over 7.7 nm, in modes that hold 0.41% of the heat capacity. Half is carried by phonons that are faster than 2.8 km/s, and half by those that live longer than 2.5 ps. These medians follow whichever modes still carry the heat, so more scattering can raise them.", "By frequency, in steps of 25 cm⁻¹ from zero, the shares of the heat are 20, 33, 28, 5, 2, 3, 2, 1 and 1%, with 4% above 225. By branch, counted from the lowest at each wavevector, the first 6 carry 29, 34, 18, 2, 1 and 1%, and the other 90 together 14%.", "These are the 8 modes with the largest shares of the heat on this mesh of 175 wavevectors, each with its number of equivalent wavevectors, its frequency, speed and lifetime, and their joint share: branch 1 at q = (1/7, 0, 0), ×2, 19 cm⁻¹, 3.6 km/s, 11 ps, 7.1%; branch 2 at q = (0, 0, 1/5), ×2, 29 cm⁻¹, 3.4 km/s, 10 ps, 5.9%; branch 3 at q = (0, 0, 1/5), ×2, 52 cm⁻¹, 5.5 km/s, 3.4 ps, 5.1%; branch 2 at q = (1/7, 0, 0), ×2, 25 cm⁻¹, 2.9 km/s, 8.8 ps, 3.8%; branch 1 at q = (0, 1/5, 0), ×2, 24 cm⁻¹, 2.8 km/s, 7.7 ps, 3.7%; branch 2 at q = (1/7, 0, 1/5), ×2, 33 cm⁻¹, 2.8 km/s, 7.8 ps, 3.1%; branch 1 at q = (0, 0, 1/5), ×2, 20 cm⁻¹, 2.6 km/s, 7.5 ps, 2.5%; branch 1 at q = (1/7, 0, 1/5), ×2, 26 cm⁻¹, 3.0 km/s, 4.9 ps, 2.3%. The modes nearest Γ also stand for the longer waves that the mesh misses, so their shares, and those of the lowest frequencies, depend on the mesh. The four-phonon rates are sampled at random, so the lifetime and share of a mode that is scattered mostly that way can be far off.", "It would be 47% higher without four-phonon scattering, the same with one isotope of each element, and the same by relaxation times, which treat every collision as resisting the flow. Tunnelling between modes gives 65% of it, or 0.94 W/(m K), which is left out of the shares of the heat above. Our own correction for the longest sound waves, which phono3py's mesh samples poorly, gives 8% of the conductivity. In grains of 100 nm, whose walls scatter every phonon, it is 1.39 W/(m K), or 96% as much. That includes 0.95 W/(m K) of tunnelling, which was calculated again with the walls' scattering added to the modes' widths. Of the heat in those grains, tunnelling aside, half is carried below 51 cm⁻¹ and nine tenths below 156, and the lowest three branches carry 78%. Tunnelling isn't calculated again for the mean values without four-phonon scattering and with one isotope of each element, but is held at 0.94 W/(m K).", "By the fitted force constants, the lowest optical mode at Γ is 68 cm⁻¹, with 88% of its kinetic energy on O (36% on O1 and 21% on O3); and the lowest mode of the waves that double the cell, at q = (0, 0, 1/2), is 42 cm⁻¹, moving the atoms mostly along a, with 59% of its kinetic energy on O (12% on O4 and 10% on O7) and 29% on Ca. A mode can be low because its atoms are heavy, so these shares needn't show which atom is held most loosely.", "At 300 K its phonons are strongly damped. Heat then also shifts their frequencies, which is left out, and can change the value by a third or more. The widths and the four-phonon share may be too high, and the conductivity too low, since the crystal has stiff bonds, with phonons up to 3628 cm⁻¹, and where such bonds swing, as in a molecular ion, this method can overstate four-phonon scattering. Hydrogen's zero-point motion is large, and its effect on the force constants is left out. In our test, r²SCAN gave LiH 1.5 times its measured conductivity, and NaH 3 times a pressed pellet's.", "A separate calculation of its harmonic spectrum, by frozen waves, found no imaginary mode at its own wavevectors."]}, "run_times": {"this_property": ["Drawing of randomly displaced supercells: 8 s on 4 vCPUs (AMD EPYC).", "r²SCAN+rVV10 single point, 146 runs: from 4 s (128 atoms, 2 k-points) to 21 s (160 atoms, 2×2×2 k-mesh) on 16 vCPUs (AMD EPYC), summing to 24 min.", "r²SCAN DFPT permittivity and Born charges with their ground state (32 atoms, 36 k-points, further k-points of its own for the field's response): 13 s on 16 vCPUs (AMD EPYC).", "phono3py and FourPhonon, phonon Boltzmann transport with three-phonon scattering and randomly sampled four-phonon processes, after a fit of force constants to given forces (32 atoms, 175 three-phonon q-points): 33 min on 32 vCPUs (AMD EPYC).", "Together these used 24 vCPU-hours."]}}